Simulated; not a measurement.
{"formula": "Zr3Ir2Au3", "space_group": "P-62m", "property": "Mössbauer parameters", "of": {"nucleus": "193Ir"}, "method": {"name": "r²SCAN", "program": "dft", "known_error": "These runs use's own PAW data, which differ from the ground state's."}, "notes": ["Spin–orbit coupling is left out, which can move the gradients at and beside Ir and Au. In our tests it moved some heavy elements' by next to nothing, and Bi's in Bi₂Se₃ by over half."], "structure": {"cell": {"a": 7.305, "c": 3.225}, "sites": [["Zr", "3f", 0.4088, 0, 0], ["Ir", "2d", "1/3", "2/3", 0.5], ["Au", "3g", 0.7721, 0, 0.5]], "relaxed_in": "r²SCAN", "starting_structure": "a guess, made by putting other elements into a known structure and scaling its cell"}, "values": {"sites": {"Ir": {"isomer_shift_mm_per_s": 1.74, "quadrupole_splitting_mm_per_s": 3.92, "Vzz_1e21_V_per_m2": 25.4, "asymmetry": 0, "Vzz_axis": "along c"}}}, "ground_state": {"method": "r²SCAN", "program": "dft", "energy_above_hull_meV_per_atom": 6, "magnetic_order": "none"}, "notes_on_the_results": {"notes": ["The parameters are for atoms at rest. Velocities are for the γ ray of 73 keV. The splitting has the sign of eQVzz, for the ground level's tabulated quadrupole moment Q of +751 mb (Stone, IAEA, INDC(NDS)-0833, 2021).", "At Ir, a coarser mesh of k-points changes the quadrupole splitting by 0.24 mm/s.", "By Löwdin's projections in the DFT code, Ir's d orbitals hold 8.05 electrons, and dxy + dx²−y² − (dxz + dyz)/2 − dz² is +0.08, with z along the axis of Vzz. These counts move charge from anions to cations, so they compare only between sites with like neighbours, and to about 0.03 electron. A positive imbalance makes Vzz more positive, but uneven p orbitals, which aren't counted, often outweigh it.", "The isomer shift is against Ir metal, from the density at the nucleus by a straight line that is fitted to the measured shifts of 7 sites. So few sites make the known error itself unsure, and five of them are complex ions, which we calculated in salts of our own choice."]}, "run_times": {"this_property": ["r²SCAN single point with electric field gradients (8 atoms, 3,025 k-points): 2.1 min on 4 vCPUs (Intel Xeon).", "r²SCAN single point with electric field gradients on a coarser k-mesh as a check (8 atoms, 1,620 k-points): 1.8 min on 4 vCPUs (Intel Xeon).", "r²SCAN single point (8 atoms, 735 k-points): 26 s on 4 vCPUs (AMD EPYC).", "Together these used 17 vCPU-minutes."]}}